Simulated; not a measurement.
{"formula": "LaGaO3", "space_group": "R-3c", "property": "point defect", "of": {"defect": "La vacancy"}, "method": {"name": "r²SCAN supercell at one k-point, searched from several starting structures in PBEsol, corrected for its size, and set against HSE06's band edges", "program": "VASP 6.6.1, with our DFT code for the band edges and the permittivity, and pydefect 0.10.1 for the correction", "known_error": "This sort of defect wasn't checked systematically, but donors' levels deeper than 0.1 eV were 0.4 eV from measured ones on average, and anion vacancies' 0.6 eV, and localised holes were up to 0.8 eV too deep; formation energies were 0.5 eV off for Schottky and Frenkel pairs, nearly all in halides, and a like calculation of neutral oxygen vacancies was 0.8 eV off."}, "notes": ["The remaining notes are on the crystal's structure and ground state.", "The gap in r²SCAN is typically 20 to 30% too narrow, by our tests."], "caution": "Some of these results are doubtful; see the notes after them.", "values": {"host_band_gap_eV": 5.47, "stable_charges": [3, 1, -2, -3], "further_charges_may_be_stable": true, "transition_levels": [{"charges": "+3/+1", "above_valence_band_eV": 0.25, "below_conduction_band_eV": 5.22}, {"charges": "+1/-2", "above_valence_band_eV": null, "below_conduction_band_eV": null}, {"charges": "-2/-3", "above_valence_band_eV": 1.35, "below_conduction_band_eV": 4.12, "kind": "hole localised at the defect"}], "formation_energy_with_fermi_level_at_valence_band_top_eV": {"+3": 3.97, "+1": 4.47, "0": 5.64, "-1": 6.88, "-2": 7.23, "-3": 8.58}, "formation_energy_with_fermi_level_in_mid_gap_eV": 0.37, "growth_for_these_energies": {"favours_the_defect": "most", "chemical_potentials_from_elements_at_0_K_eV": {"La": -7.94}, "in_equilibrium_with": ["O₂ gas at 1000 K and 1 bar", "solid La₃Ga₅O₁₂ from the Materials Project"]}, "opposite_growth": {"chemical_potentials_from_elements_at_0_K_eV": {"La": -3.83}, "in_equilibrium_with": ["elemental Ga", "solid La₄Ga₂O₉ from the Materials Project"], "adds_to_formation_energy_eV": 4.1}, "unpaired_electrons": {"+3": 0, "+1": 0, "-2": 1, "-3": 0}, "capture_of_a_carrier": {"charge_before": -2, "captures": "electron", "zero_phonon_line_eV": 4.12, "relaxation_energy_eV": 1.11, "mean_phonon_energy_meV": 51, "huang_rhys_factor": 21.6, "classical_barrier_to_nonradiative_capture_eV": 2.05, "emission_peak_if_radiative_eV": 3.01, "emission_width_at_300_K_eV": 0.65}}, "structure": {"cell": {"a": 5.531, "c": 13.351}, "sites": [["La", "6a", 0, 0, 0.25], ["Ga", "6b", 0, 0, 0], ["O", "18e", 0.4389, 0, 0.25]], "relaxed_in": "r²SCAN", "starting_structure": "a calculated one from the Materials Project"}, "ground_state": {"method": "r²SCAN", "program": "our DFT code", "energy_above_hull_meV_per_atom": 0, "magnetic_order": "none"}, "notes_on_the_results": {"notes": ["Charges from +3 to −3 were calculated, in a supercell of 60 atoms whose images lie 9.5 Å apart. There, at one mean-value k-point, away from Γ, VASP relaxed a range of defect structures with PBEsol, and then, with r²SCAN, the best at each charge that the defect held. A relaxation stops, often at its first step in the second functional, once it is predicted to gain under 4 meV more in the first or 8 meV in the second, and that gain is counted. One that runs out of steps may have up to 50 meV left. The size correction (after Kumagai and Oba) uses a static permittivity of 25 to 42 by axis.", "Aligned by the mean electrostatic potential, HSE06's valence-band top lies 0.75 eV below r²SCAN's, and its conduction-band bottom 0.28 eV above r²SCAN's, whose gap is 4.44 eV with the supercell's settings. Unless it is said below, a deep level stays put while those edges move, so its depth changes by that edge's shift.", "The level (+3/+1) is where those two charges cross, but the charge +2 may be stable between them, since its electron might trap itself in so polar a crystal, and no distortion that would trap it was calculated. The charge of +1 may not be stable at all, since the state at a charge of +2 may lie lower. The level (+1/−2) isn't settled, since if the localised hole comes out too deep, it comes out too near the valence band. The crossing (+1/−3) doesn't depend on that, and lies 1.03 eV above the valence-band top. At the level (−2/−3) the hole is localised on a single O (one with 2 Ga and 3 La neighbours). Its energy is taken from the orbital that it empties, in the distorted cell with that orbital filled, since r²SCAN would spread it out, and moves with the valence-band top from r²SCAN to HSE06.", "At a charge of −3, its 9 nearest O (at first 2.43 to 2.76 Å away) move about 0.2 Å outwards. At a charge of +1, one O atom nearby moves 3.2 Å, into the empty site, and then has 2 O at 1.47 Å. At a charge of +3, one O atom nearby moves 3.0 Å, into the empty site, and then has 2 O at 1.34 to 1.47 Å, and 4 atoms have between them formed 3 O–O bonds of 1.34 to 1.55 Å. At a charge of −2 the defect has the localised hole. 76% of its orbital is on one O. The O's 2 bonds to Ga, of 1.93 Å, lengthen by 0.10 Å, and its 3 bonds to La, of 2.67 to 2.87 Å, lengthen by between 0.10 and 0.29 Å. The O moves 0.24 Å relative to those neighbours.", "At a charge of −1 it or the atoms near it can rearrange, but the best such structure that was found misses being stable by 0.57 eV where it comes nearest: one O atom nearby moves 1.2 Å, and then has 1 O at 1.51 Å.", "At a charge of −2 the defect can capture an electron from the conduction-band bottom, which frees 4.12 eV. The atoms then move, and give 1.11 eV to phonons, so the emission peaks at 3.01 eV. Of that relaxation, 0.49 eV is the correction for the cell's size, mostly for the ions' polarisation beyond it. The motion and its forces are only those within the cell. By the forces that set off that motion, the phonons' mean energy is 51 meV, and so the Huang–Rhys factor is 22. That makes the band 0.56 eV wide at half its height in the cold, and 0.65 eV at 300 K. The two states' parabolas cross 2.0 eV up, which is the classical barrier to capture without light. Any error in HSE06's gap passes into these energies. Stiff modes rule the phonons' mean energy, so the Huang–Rhys factor is a lower bound. In our tests in GaN, this method's emission peaks were 0.15 to 0.9 eV too low.", "At a charge of +1 and −1 at least one starting structure didn't settle, or rearranged the whole cell, and is left out. At a charge of −1 or above, the vacancy's holes can bond the anions around it in many ways. So further starting structures brought those anions together, or moved one towards the empty site. The most promising new structures, if any, were also relaxed in r²SCAN, and count where it finds them clearly lower. A still lower one isn't ruled out. Much of the conduction-band bottom lies on La, whose 4f levels r²SCAN misplaces, so the defect's levels are less sure than usual. Its structures include those of a second search, for the crystal's doping limits, which chooses its own starting structures and charges. As a check, the structure that traps the hole was relaxed in r²SCAN without it, at a charge of −3. It ended 0.04 eV below the state that is counted, or 0.01 eV above it with the size correction. The values leave that gain out.", "These further numbers aren't settled. With a calculated band mass of 0.49 free-electron masses, a hydrogen-like model would bind the electron at a charge of +2 by roughly 0.067 eV.", "With the Fermi level at the conduction-band bottom, Ga on La's site and a distant vacancy of Ga together may cost less, so there this vacancy may turn into such a pair. By this method a hole also traps itself in the perfect crystal, by 0.34 eV, so no more than the rest of its depth binds it to the defect.", "These numbers aren't settled, and are only for information. Counted from the valence-band top, the runs put the level (+1/−2) at 0.92 eV.", "O₂ is taken as no richer than at 1000 K and 1 bar, and all else is at 0 K. With the Fermi level less than 2.61 eV below the conduction-band bottom its energy is below zero, so it would form until it had pushed the Fermi level back.", "The size correction reaches 2.1 eV, so the energy at a charge of −3 is less sure. The level (+3/+1) lies inside r²SCAN's own valence band, and would leave the gap if it moved with that edge to HSE06's. By this method, the last hole at a charge of +3 is bound hardly more deeply, if at all, than one that traps itself in the perfect crystal, which gains 0.34 eV with its self-interaction avoided. So it may belong or pass to the host, and that charge may not be stable. Only the nearest neighbours are listed, so longer bonds may be left out. HSE06 often makes so wide a gap too narrow, by a few tenths of an eV or, in the widest, by over 2 eV, so levels may lie further from one edge or both than is given, and one just inside the true gap may be missed. The edges' error also passes into the formation energies of charged states, and of those with a shallow or localised carrier.", "Another form of this crystal is 1 meV per atom lower, so this one may be unstable to a distortion that this supercell can't hold."]}, "run_times": {"this_property": ["Our DFT code, r²SCAN single point (10 atoms, 80 k-points): 5 s on 4 vCPUs (AMD EPYC).", "Our DFT code, HSE06 single point with band energies (10 atoms, 50 k-points, bands at 1 k-point): 29 s on 16 vCPUs (AMD EPYC).", "Our DFT code, r²SCAN single point with band energies (10 atoms, 243 k-points, bands at 4 k-points): 6 s on 4 vCPUs (AMD EPYC).", "Our DFT code, r²SCAN DFPT Γ-point phonons, permittivity and Born charges with their ground state (10 atoms, 80 k-points, further k-points of its own for the field's response): 20 s on 16 vCPUs (AMD EPYC).", "pydefect, finite-size charge corrections, 62 runs: 2 to 5 s each on 4 vCPUs (AMD EPYC), summing to 2.7 min.", "A calculation may also rest on runs that weren't added for it.", "Its runs, timed or not, include those on the perfect crystal, and any on an element, but not those behind its hull of competing phases."]}}